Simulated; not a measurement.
{"formula": "Rb2ThS3", "space_group": "C2/m", "property": "spin–orbit splittings at the band edges", "method": {"name": "r²SCAN with spin–orbit coupling", "program": "dft", "known_error": "In our tests on 11 semiconductors with no atom heavier than tellurium, r²SCAN's split-off energies were typically 5% under the measured ones (in Carrier and Wei, arXiv:cond-mat/0403409), while its gaps are usually too narrow, and its spin splittings have had only one test against measurement (Sakano et al., arXiv:1205.3005)."}, "notes": ["The bands, and so the gap, were made self-consistent with spin–orbit coupling, with no atom moved.", "The crystal has an inversion, which with time reversal keeps every level twofold, so no band's spins are split.", "Coordinates of k are in the reciprocal axes of the conventional cell.", "The remaining notes are on the crystal's structure and ground state.", "The gap in r²SCAN+rVV10 is typically 20 to 30% too narrow, by our tests."], "caution": "Some of these results are doubtful; see the notes after them.", "structure": {"cell": {"a": 7.518, "b": 12.974, "c": 8.018, "beta": 108.35}, "sites": [["Rb", "2a", 0, 0, 0], ["Rb", "2d", 0, 0.5, 0.5], ["Rb", "4g", 0, 0.3479, 0], ["Th", "4h", 0, 0.1679, 0.5], ["S", "4i", 0.1908, 0, 0.7004], ["S", "8j", 0.2404, 0.1896, 0.2942]], "relaxed_in": "r²SCAN+rVV10", "starting_structure": "a calculated one from the Alexandria database"}, "values": {"r²SCAN_gap_without_the_coupling_eV": 3.28, "r²SCAN_gap_with_the_coupling_eV": 3.26, "valence_top_at": "Γ", "conduction_bottom_at": "zone-boundary point k = (0, 1, 0)", "valence_spin_splitting_meV": 0, "valence_spin_splitting_coefficient_α_eV_Å": 0, "conduction_spin_splitting_meV": 0, "conduction_spin_splitting_coefficient_α_eV_Å": 0}, "ground_state": {"method": "r²SCAN+rVV10", "program": "dft", "energy_above_hull_meV_per_atom": 0, "magnetic_order": "none"}, "notes_on_the_results": {"notes": ["Without the coupling, the valence edge at Γ has three levels within 257 meV. With it, the second pair of levels there lies 186 meV lower than the first, and the third 373 meV lower. The closest fit to one threefold level has a split-off energy of 221 meV. That doesn't count as a value, since without the coupling another level lies only 183 meV beyond them, and may be among those pairs.", "Without the coupling, the conduction edge isn't a threefold level that lies clear of the other bands, so it gets no split-off energy."]}, "run_times": {"this_property": ["r²SCAN single point, 2 runs (12 atoms): 11 s (3×3×3 k-mesh) and 28 s (5×5×5 k-mesh) on 4 vCPUs (Intel Xeon).", "r²SCAN single point with band energies (12 atoms, 3×3×3 k-mesh, bands at 77 k-points): 11 s on 16 vCPUs (Intel Xeon).", "r²SCAN single point with band energies (12 atoms, 3×3×3 k-mesh, bands at 27 k-points): 19 s on 4 vCPUs (Intel Xeon).", "r²SCAN+SOC single point with band energies (12 atoms, 3×3×3 k-mesh, with a search for the band edges over many further k-points): 40 s on 16 vCPUs (Intel Xeon).", "Together these used 17 vCPU-minutes."]}}